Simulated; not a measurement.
{"formula": "AlNbO4", "space_group": "C2/m", "property": "lattice thermal conductivity", "of": {"temperature_K": 600}, "method": {"name": "the phonons' Boltzmann equation with three-phonon, four-phonon and isotope scattering, and wave-like tunnelling between branches, on forces from r²SCAN", "program": "The DFT code, phono3py 4.13 and FourPhonon 1.3, with our own scripts for the force constants", "known_error": "In our test of r²SCAN near 300 K on 44 crystals that are bonded in three dimensions, it lay typically 13% above single crystals' measured values and 50% above polycrystals', and one in ten was off by a factor of 2."}, "notes": ["The crystal is taken as perfectly ordered, and any mixing of its elements on one kind of site, as in a solid solution, would usually lower the conductivity, and greatly if their masses differ widely.", "The conductivity is a mean over directions, for the perfect lattice as it is at 0 K, whether or not that survives to this temperature.", "The force constants were fitted to the forces in 118 randomly displaced supercells, with Born charges found by perturbation theory with r²SCAN.", "The strongest bonds set the cubic forces' share, which says little of a loosely held atom.", "The carriers' medians are weighted by the heat that each mode carries, and that of the free path needn't be the product of the other two. These medians follow whichever modes still carry the heat, so more scattering can raise them.", "Branches are counted from the lowest at each wavevector.", "The phonons' mesh has 910 wavevectors, and a listed mode's share of the heat is that of all its equivalent wavevectors together. The modes nearest Γ also stand for the longer waves that the mesh misses, so their shares, and those of the lowest frequencies, depend on the mesh.", "Tunnelling between branches is in the conductivity, and is left out of the shares of the heat and of the medians.", "The grains' walls are taken to scatter every phonon. The values by axis within one grain have the bulk crystal's tunnelling.", "Wavevectors q are in the reciprocal axes of the conventional cell.", "The remaining notes are on the crystal's structure and ground state.", "A crystal with this formula and space group has been made, but this one began from another, predicted structure, and needn't have the same arrangement of atoms.", "In a wide-gap oxide of Ti, V, Nb, Ta, Mo or W, the gap in r²SCAN is typically 0 to 15% below the measured edge of absorption, by our tests."], "caution": "The crystal's structure or ground state is in some doubt; see the notes after the results.", "structure": {"cell": {"a": 11.828, "b": 3.769, "c": 6.611, "beta": 105.91}, "sites": [["Al", "4i", 0.0994, 0, 0.1814], ["Nb", "4i", 0.1905, 0, 0.7521], ["O", "4i", 0.0624, 0, 0.8778], ["O", "4i", 0.1291, 0, 0.4748], ["O", "4i", 0.2659, 0, 0.1721], ["O", "4i", 0.3651, 0, 0.8056]], "relaxed_in": "r²SCAN", "starting_structure": "a calculated one from the Materials Project"}, "values": {"conductivity_W_per_m_K": 5.7, "conductivity_by_axis_W_per_m_K": {"a": 4.9, "b": 6.8, "c": 5.5}, "principal_conductivities_W_per_m_K": [4.8, 5.6, 6.8], "isotopically_pure_conductivity_W_per_m_K": 5.7, "conductivity_in_100_nm_grains_W_per_m_K": 4.2, "conductivity_by_axis_within_one_100_nm_grain_W_per_m_K": {"a": 3.4, "b": 5.2, "c": 3.9}, "frequency_below_which_heat_is_carried_in_100_nm_grains_cm-1": {"50%": 105, "90%": 368}, "percent_of_heat_by_the_lowest_three_branches_in_100_nm_grains": 67, "lattice_thermal_diffusivity_mm2_per_s": 1.8, "isochoric_heat_capacity_MJ_per_m3_K": 3.16, "heat_carriers": {"median_free_path_nm": 23, "median_speed_km_per_s": 3.7, "median_lifetime_ps": 5.1, "percent_of_heat_capacity_that_carries_half_the_heat": 0.68}, "frequency_below_which_heat_is_carried_cm-1": {"50%": 81, "90%": 288}, "percent_of_heat_by_frequency_cm-1": {"0 to 50": 27, "50 to 100": 35, "100 to 150": 15, "150 to 200": 7, "200 to 250": 3, "250 to 300": 3, "300 to 350": 2, "350 to 400": 2, "400 to 450": 1, "450 to 500": 1, "over 500": 5}, "percent_of_heat_by_branch": {"1": 33, "2": 24, "3": 20, "4": 3, "5": 2, "6": 2, "7 to 36": 16}, "modes_that_carry_the_most_heat": [{"branch": 1, "at": "q = (0, 1/13, 0)", "equivalent_wavevectors": 2, "frequency_cm-1": 25, "speed_km_per_s": 3.7, "lifetime_ps": 100, "percent_of_heat": 3.5}, {"branch": 1, "at": "q = (1/5, 0, 0)", "equivalent_wavevectors": 2, "frequency_cm-1": 21, "speed_km_per_s": 3.5, "lifetime_ps": 120, "percent_of_heat": 2.9}, {"branch": 1, "at": "q = (0, 0, 1/7)", "equivalent_wavevectors": 2, "frequency_cm-1": 28, "speed_km_per_s": 3.7, "lifetime_ps": 82, "percent_of_heat": 2.9}, {"branch": 2, "at": "q = (0, 0, 1/7)", "equivalent_wavevectors": 2, "frequency_cm-1": 29, "speed_km_per_s": 3.8, "lifetime_ps": 67, "percent_of_heat": 2.4}, {"branch": 2, "at": "q = (0, 1/13, 0)", "equivalent_wavevectors": 2, "frequency_cm-1": 26, "speed_km_per_s": 3.8, "lifetime_ps": 57, "percent_of_heat": 2.0}, {"branch": 1, "at": "q = (1/5, 1/13, 0)", "equivalent_wavevectors": 4, "frequency_cm-1": 35, "speed_km_per_s": 3.9, "lifetime_ps": 32, "percent_of_heat": 1.9}, {"branch": 3, "at": "q = (1/5, 1/13, 0)", "equivalent_wavevectors": 4, "frequency_cm-1": 69, "speed_km_per_s": 7.4, "lifetime_ps": 8.3, "percent_of_heat": 1.8}, {"branch": 2, "at": "q = (1/5, 0, −1/7)", "equivalent_wavevectors": 2, "frequency_cm-1": 31, "speed_km_per_s": 3.7, "lifetime_ps": 53, "percent_of_heat": 1.8}], "heat_capacity_weighted_anharmonic_linewidth_percent_of_frequency": 3.8, "cubic_forces_at_classical_thermal_displacements_percent_of_harmonic": 18, "four_phonon_percent_of_heat_carrying_phonons_scattering": 12, "tunnelling_percent_of_conductivity": 11}, "ground_state": {"method": "r²SCAN", "program": "dft", "energy_above_hull_meV_per_atom": 51, "magnetic_order": "none"}, "notes_on_the_results": {"notes": ["The direction of the lowest principal value lies 11° from a.", "The conductivity would be 13% higher without four-phonon scattering, and unchanged in the relaxation-time approximation.", "Our own correction for the longest sound waves, which phono3py's mesh samples poorly, gives 12% of the conductivity.", "Tunnelling isn't calculated again for the mean values without four-phonon scattering, with one isotope of each element and in grains, but is held at 0.65 W/(m K).", "By the fitted force constants, the lowest optical mode at Γ is 134 cm⁻¹, moving the atoms mostly along b, with 81% of its kinetic energy on Nb; and the lowest mode of the waves that double the cell, at the zone-boundary point q = (1, 0, 0), is 69 cm⁻¹, moving the atoms mostly along b, with 65% of its kinetic energy on Nb, 25% on O and 10% on Al.", "A separate calculation of its harmonic spectrum, by frozen waves, found no imaginary mode at its own wavevectors.", "The remaining notes are on the crystal's structure and ground state.", "The crystal lies 51 meV per atom above another structure of this formula, one from the Materials Project in space group C2/m too but with its atoms arranged differently."]}, "run_times": {"this_property": ["Drawing of randomly displaced supercells: 2 s on 4 vCPUs (Intel Xeon).", "r²SCAN single point, 88 runs: from 9 s (36 atoms, 2×2×2 k-mesh) to 23 s (48 atoms, 2×2×2 k-mesh) on 4 vCPUs (AMD EPYC), summing to 24 min.", "r²SCAN single point, 34 runs (60 atoms): from 9 s (8 k-points) to 16 s (2×2×2 k-mesh) on 16 vCPUs (AMD EPYC), summing to 6.4 min.", "r²SCAN DFPT permittivity and Born charges with their ground state (12 atoms, 72 k-points, further k-points of its own for the field's response): 9 s on 16 vCPUs (AMD EPYC).", "phono3py and FourPhonon, phonon Boltzmann transport with three-phonon scattering and randomly sampled four-phonon processes, after a fit of force constants to given forces (12 atoms, 910 three-phonon q-points): 7.5 min on 16 vCPUs (Intel Xeon).", "Together these used 5.4 vCPU-hours."]}}